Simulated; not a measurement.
{"formula": "Rh5Pt4Zn", "space_group": "Pmmm", "property": "relaxed structure and formation energy", "method": {"name": "r²SCAN", "program": "dft", "known_error": "On alloys and other crystals with few anions or none in our tests, it missed measured formation enthalpies by 0.05 eV per atom and volumes by 1.5% on average. Its competing phases and elements may have used any of our builds. Put on one zero, their energies agreed within 0.13 meV per atom in nine of ten, but about one magnetic run in fifty ended in another state."}, "notes": ["A learned potential took the relaxation's first steps, and DFT finished it. No distortion of lower symmetry was looked for, except any that an order of spins or orbitals brings, so the crystal may be unstable against one.", "The values with spin–orbit coupling rest on a further run, with no atom moved. All the others leave it out.", "The hull is built from a list of measured and predicted phases of these elements, in the same method. Most of those were relaxed by a learned potential and then loosely by DFT, which in a few left the potential's cell as it was.", "In our tests the cohesive energies of 22 transition metals missed by 0.4 eV per atom on average, and a compound carries its elements' errors in proportion.", "The states at the Fermi level are averaged over about 0.1 eV.", "A label such as Rh1 counts that element's sites, in the structure's order.", "The formation energy is relative to fcc Rh, fcc Pt and hcp Zn.", "Our list of phases has no other structure of this formula, so none was compared."], "values": {"formation_energy_eV_per_atom": -0.08, "energy_above_hull_meV_per_atom": 76, "cohesive_energy_eV_per_atom": 5.22, "band_gap_eV": 0.0, "states_at_fermi_level_per_eV_per_atom": 1.48, "unenhanced_sommerfeld_coefficient_mJ_per_K2_per_mol_of_atoms": 3.49, "density_g_per_cm3": 15.77, "volume_Å3_per_atom": 14.32, "magnetic_order": "none", "list_of_orders": [{"order": "parallel spins (0.2 μB on Rh)", "energy_meV_per_magnetic_atom": -0.8}, {"order": "no moments", "energy_meV_per_magnetic_atom": 0}], "formation_energy_with_spin_orbit_eV_per_atom": -0.089, "band_gap_with_spin_orbit_eV": 0.0, "states_at_fermi_level_with_spin_orbit_per_eV_per_atom": 1.39, "dimensions_of_bonding": 3, "is_polar": false, "nearest_neighbours_Å": {"Rh–Rh": 2.63, "Pt–Zn": 2.67, "Rh–Pt": 2.71}, "neighbours": {"Rh1": "8 Pt at 2.73 Å and 4 Rh (2 at 2.74 and 2 at 2.77 Å) [cuboctahedron]", "Rh2": "8 Pt at 2.74 Å and 4 Rh (3 at 2.74 and 1 at 2.77 Å) [cuboctahedron]", "Rh3": "4 Rh (1 at 2.63 and 3 at 2.74 Å), 4 Zn at 2.70 Å and 4 Pt at 2.71 Å [cuboctahedron]", "Pt1": "8 Rh (4 at 2.73 and 4 at 2.74 Å) and 4 Pt (2 at 2.74, 1 at 2.76 and 1 at 2.79 Å) [cuboctahedron]", "Pt2": "1 Zn at 2.67 Å, 8 Rh (4 at 2.71 and 4 at 2.74 Å) and 3 Pt (2 at 2.74 and 1 at 2.79 Å) [cuboctahedron]", "Zn": "2 Pt at 2.67 Å, 8 Rh at 2.70 Å and 2 Zn at 2.74 Å [cuboctahedron]"}, "lowest_mixture_of_other_formulas": [{"formula": "Rh5Pt", "space_group": "Cmmm", "share_of_atoms": 0.6, "formation_energy_eV_per_atom": -0.017, "structure_is_from": "Alexandria"}, {"formula": "Pt3Zn", "space_group": "Pm-3m", "share_of_atoms": 0.4, "formation_energy_eV_per_atom": -0.364, "structure_is_from": "the Materials Project"}], "energy_above_that_mixture_meV_per_atom": 76}, "structure": {"cell": {"a": 2.736, "b": 3.83, "c": 13.667}, "sites": [["Rh", "1a", 0, 0, 0], ["Rh", "2q", 0, 0, 0.2029], ["Rh", "2q", 0, 0, 0.4037], ["Pt", "2t", 0.5, 0.5, 0.101], ["Pt", "2t", 0.5, 0.5, 0.3049], ["Zn", "1h", 0.5, 0.5, 0.5]], "relaxed_in": "r²SCAN", "before_relaxation": {"source": "a calculated one from the Alexandria database", "space_group": "Pmmm", "cell": {"a": 2.765, "b": 3.866, "c": 13.797}, "sites": [["Rh", "1a", 0, 0, 0], ["Rh", "2q", 0, 0, 0.2026], ["Rh", "2q", 0, 0, 0.4033], ["Pt", "2t", 0.5, 0.5, 0.1006], ["Pt", "2t", 0.5, 0.5, 0.3043], ["Zn", "1h", 0.5, 0.5, 0.5]]}}, "notes_on_the_results": {"notes": ["This is the lowest state found from 13 collinear starts. The list's distances and energies, per Rh, are from rougher runs with fewer k-points, on the structure relaxed from parallel spins. With the two compared states relaxed and with the full k-points, the lowest of them loses its moments."]}, "run_times": {"relaxation_and_ground_state": ["The learned potential PET-MAD, first guess at the structure, which DFT may not use (10 atoms): 17 s on 4 vCPUs (AMD EPYC).", "r²SCAN single point, 19 runs (10 atoms): from 11 s (224 k-points, light settings) to 98 s (224 k-points, spin-polarised, light settings) on 4 vCPUs (Intel Xeon), summing to 13 min.", "r²SCAN single point, 20 runs (spin-polarised): from 18 s (20 atoms, 112 k-points, light settings) to 4.1 min (20 atoms, 330 k-points) on 16 vCPUs (Intel Xeon), summing to 19 min.", "r²SCAN relaxation, 4 runs: from 15 s (10 atoms, 252 k-points, 5 steps) to 1.7 min (10 atoms, 660 k-points, spin-polarised, 4 steps) on 16 vCPUs (Intel Xeon), summing to 3.0 min.", "r²SCAN single point with band energies (10 atoms, 280 k-points, bands at 281 k-points): 22 s on 16 vCPUs (Intel Xeon).", "r²SCAN single point with density of states (10 atoms, 144 k-points, 1,152-point k-mesh for the density of states): 19 s on 16 vCPUs (Intel Xeon).", "r²SCAN+SOC single point with density of states (10 atoms, 144 k-points, 1,152-point k-mesh for the density of states): 44 s on 16 vCPUs (Intel Xeon).", "Together these used 7.1 vCPU-hours."]}}